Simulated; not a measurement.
{"formula": "CdTe", "space_group": "P6_422", "property": "point defect", "of": {"defect": "In on Cd's site"}, "method": {"name": "HSE06 supercell at one k-point, with the atoms held where r²SCAN+rVV10 left them after a search in PBEsol, and corrected for its size", "program": "VASP 6.6.1, with our DFT code for the band gap and the permittivities, and pydefect 0.10.1 for the correction"}, "notes": ["Charges from +1 to −1 were calculated, in a supercell of 54 atoms whose images lie 13.0 Å apart. There, at one mean-value k-point, away from Γ, VASP relaxed twelve defect structures with PBEsol, and then, with r²SCAN+rVV10, the best at each charge that the defect held. A relaxation stops, often at its first step in the second functional, once it is predicted to gain under 4 meV more in the first or 8 meV in the second, and that gain is counted. One that runs out of steps may have up to 50 meV left. The size correction (after Kumagai and Oba) uses a static permittivity of 17.2 to 17.9 by axis.", "Only the nearest neighbours are listed, so longer bonds may be left out.", "A shallow level's depth isn't the hybrid's own, since the model takes its mass and permittivity from the study in r²SCAN.", "The remaining notes are on the crystal's structure and ground state.", "A real form can lie above another if it is made at high pressure or temperature. DFT can also misrank two forms, as r²SCAN puts rutile above anatase, and hcp Co above bcc.", "Without spin–orbit coupling, a narrow gap in r²SCAN+rVV10 of a compound of Sb, Te, Hg or Tl can be too wide as well as too narrow."], "structure": {"cell": {"a": 4.526, "c": 10.426}, "sites": [["Cd", "3c", 0.5, 0, 0], ["Te", "3d", 0.5, 0, 0.5]], "relaxed_in": "r²SCAN+rVV10", "starting_structure": "a calculated one from the Materials Project"}, "values": {"host_band_gap_eV": 0.92, "stable_charges": [1, 0], "transition_levels": [{"charges": "+1/0", "above_valence_band_eV": 0.92, "below_conduction_band_eV": 0.0, "kind": "shallow donor"}]}, "measured": ["Measured on CdTe (F-43m): defect level below the conduction band 0.01 eV (for In, donor, substitutional).", "Measured on CdTe (F-43m): defect level below the conduction band 14 meV (for In, donor, Cd site).", "Measured on CdTe (F-43m): defect level below the conduction band 0.014 eV (for In, donor).", "Measured on CdTe (F-43m): defect level below the conduction band 14.5 meV (for In, donor, Cd site, Hall effect)."], "ground_state": {"method": "r²SCAN+rVV10", "program": "our DFT code", "energy_above_hull_meV_per_atom": 72, "magnetic_order": "none"}, "notes_on_the_results": {"notes": ["VASP then ran HSE06 on three of the defect's structures and on the perfect cell, with the atoms held. Those are the states that were stable in r²SCAN or might become so, and the hybrid hasn't tested any other charge. The valence-band top is the perfect cell's highest level, moved by r²SCAN's step from its k-point to the true top, and the gap of 0.9 eV is HSE06's by our DFT code. These values leave out spin–orbit coupling, which narrows the ground state's gap by 0.09 eV.", "As the Fermi level rises through the gap, the defect's charge goes from +1 to 0. (+1/0) is shallow: no deeper state of its electron was found, and a hydrogen-like model with a calculated band mass of 0.089 free-electron masses binds it by under 0.01 eV. No negative state was found to be stable in the gap (though the crossing (+1/−1) lies only 0.32 eV inside the conduction band).", "Counting from the valence-band top, the study from r²SCAN+rVV10's energies, in the same gap, has (+1/0) shallow, under 0.01 eV from the conduction-band bottom by a hydrogen-like model.", "At a charge of +1, it has 4 Te at 2.85 to 2.88 Å, where Cd had 4 Te at 2.85 Å.", "The remaining notes are on the crystal's structure and ground state.", "The crystal's relaxation began in space group P3_121 with 6 atoms in the primitive cell, and ended within 0.03 Å of the higher symmetry of space group P6_422.", "The crystal lies 72 meV per atom above another structure of this formula, a measured one (COD 9008840) in space group F-43m."], "on_the_method": {"known_error": "Twenty donors' levels were 0.13 eV from measured ones on average, but the eight deeper than 0.1 eV were 0.3 off and the worst 1.2."}}, "run_times": {"this_property": ["Our DFT code, r²SCAN single point, 2 runs (6 atoms): 9 s (75 k-points) and 12 s (243 k-points) on 4 vCPUs (AMD EPYC).", "Our DFT code, r²SCAN single point with band energies, 2 runs (6 atoms, 144 k-points): 11 s (bands at 6 k-points) and 19 s (bands at 70 k-points) on 4 vCPUs (AMD EPYC).", "Our DFT code, HSE06 single point with band energies (6 atoms, 72 k-points, bands at 1 k-point): 45 s on 16 vCPUs (AMD EPYC).", "Our DFT code, r²SCAN single point with band energies (6 atoms, 144 k-points, bands at 4 k-points): 11 s on 4 vCPUs (AMD EPYC).", "Our DFT code, r²SCAN DFPT Γ-point phonons, permittivity and Born charges with their ground state (6 atoms, 144 k-points, further k-points of its own for the field's response): 56 s on 16 vCPUs (AMD EPYC).", "pydefect, finite-size charge corrections, 16 runs: 2 to 3 s each on 4 vCPUs (AMD EPYC), summing to 42 s.", "Its runs, timed or not, include those on the perfect crystal, and the semilocal search for the defect's structures."]}}